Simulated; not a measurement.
{"series": "on amorphous SiO₂ with 4.1 OH per nm²: first a precursor of W binds at O–H and loses Cl as HCl; and in this step the grafted group loses Cl as HCl to another O–H", "what_changes": "the rest of the precursor", "about": "These values are gathered from the members' own records, and the series may have further members that aren't given here. A pair of members is compared in the methods that have both. The methods disagree on it if two put it in opposite orders, each by more than any stated margin, and it's otherwise too close to tell if one is within that margin. Signs are counted likewise. A percentage is null where the mean size is within the margin. Agreement between methods doesn't show that they're right.", "quantities": [{"quantity": "the barrier from the lowest earlier minimum on the surface to the saddle, in eV", "methods_and_checks": [{"for": ["WCl₅"], "about": "Plane-wave PAW DFT on slabs in the DFT code, with no zero-point terms. A learned potential proposed the structures, r²SCAN+rVV10 converged them, and any other method is a single point on those. This sort of step missed our check against measurements. Against 4 measured apparent activation energies, of silanes with silica's OH and of water with Al–CH₃, with zero-point terms added, r²SCAN+rVV10 was off by 0.27 eV on average (31% of their mean size), and too low in 2. On the same structures the error was 0.26 eV (30%) in HSE06-D3(BJ), 0.28 eV (33%) in rev-vdW-DF2, 0.48 eV (56%) in RPBE. Of 5 differences over 0.3 eV between those cases, r²SCAN+rVV10 had the right sign in 3, and was off by 0.45 eV (55%) on average. One reference was measured in supercritical CO₂, and one is our slope through two measured rates. No barrier of a metal precursor, or on a nitride, was checked. As a rough test of energies, one molecule's ligand exchanges in r²SCAN+rVV10 released this share of a whole cycle's measured heat, which includes the film's condensation: 72% for Al₂O₃. RPBE has no dispersion term, so can put a state that dispersion binds, as it does a large adsorbed molecule, far too high. The methods' agreement is therefore also counted without it. A value “on a cluster” is a hybrid's on the slab, corrected to the named method on a cluster that is cut from it, and so isn't independent of that hybrid's."}, {"for": ["WCl₆"], "about": "Plane-wave PAW DFT on slabs in the DFT code, with no zero-point terms. A learned potential proposed the structures, r²SCAN+rVV10 converged them, and any other method is a single point on those. This sort of step missed our check against measurements. Against 4 measured apparent activation energies, of silanes with silica's OH and of water with Al–CH₃, with zero-point terms added, r²SCAN+rVV10 was off by 0.27 eV on average (31% of their mean size), and too low in 2. On the same structures the error was 0.26 eV (30%) in HSE06-D3(BJ), 0.28 eV (33%) in rev-vdW-DF2, 0.48 eV (56%) in RPBE. Of 5 differences over 0.3 eV between those cases, r²SCAN+rVV10 had the right sign in 3, and was off by 0.45 eV (55%) on average. One reference was measured in supercritical CO₂, and one is our slope through two measured rates. No barrier of a metal precursor, or on a nitride, was checked. As a rough test of energies, one molecule's ligand exchanges in r²SCAN+rVV10 released this share of a whole cycle's measured heat, which includes the film's condensation: 72% for Al₂O₃. RPBE has no dispersion term, so can put a state that dispersion binds, as it does a large adsorbed molecule, far too high. The methods' agreement is therefore also counted without it."}], "members": [{"member": "WCl₅", "note": "Its own record lists a doubt. Its first exchange was kept to paired silanols, and so may be at another site than that exchange's own record has. Its path starts with a bond already parted, so its barrier may be only a later part's. It lies at whichever site of one amorphous patch its own search chose, so a difference from another member can be that of their sites.", "r²SCAN+rVV10": 0.68, "HSE06-D3(BJ)": 0.71, "rev-vdW-DF2": 0.64, "RPBE": 0.58, "ωB97M-V on a cluster": 0.77}, {"member": "WCl₆", "note": "Its own record lists a doubt. Its step draws two distant sites together, and its energies may be far lower at a closer pair. Its first exchange was kept to paired silanols, and so may be at another site than that exchange's own record has. It lies at whichever site of one amorphous patch its own search chose, so a difference from another member can be that of their sites.", "r²SCAN+rVV10": 1.86, "HSE06-D3(BJ)": 1.94, "rev-vdW-DF2": 1.75, "RPBE": 1.98, "ωB97M-V": 1.89}], "agreement": {"margin": 0.03, "all methods but RPBE and ωB97M-V on a cluster": {"on_each_member's_sign": {"agree": 2, "disagree": 0}, "on_each_pair's_order": {"agree": 1, "disagree": 0}}, "all methods": {"on_each_member's_sign": {"agree": 2, "disagree": 0}, "on_each_pair's_order": {"agree": 1, "disagree": 0}}, "HSE06-D3(BJ) against r²SCAN+rVV10": {"on_each_member's_sign": {"agree": 2, "disagree": 0}, "on_each_pair's_order": {"agree": 1, "disagree": 0}, "mean_difference": 0.055, "mean_absolute_difference_as_percent_of_the_mean_size": 4.3, "mean_absolute_difference_in_changes_between_members_as_percent_of_their_mean_size": 4.2}, "rev-vdW-DF2 against r²SCAN+rVV10": {"on_each_member's_sign": {"agree": 2, "disagree": 0}, "on_each_pair's_order": {"agree": 1, "disagree": 0}, "mean_difference": -0.075, "mean_absolute_difference_as_percent_of_the_mean_size": 5.9, "mean_absolute_difference_in_changes_between_members_as_percent_of_their_mean_size": 5.9}, "RPBE against r²SCAN+rVV10": {"on_each_member's_sign": {"agree": 2, "disagree": 0}, "on_each_pair's_order": {"agree": 1, "disagree": 0}, "mean_difference": 0.01, "mean_absolute_difference_as_percent_of_the_mean_size": 8.7, "mean_absolute_difference_in_changes_between_members_as_percent_of_their_mean_size": 18.6}}}, {"quantity": "the largest rise on the whole way from the reactants to the products, any desorption included, in eV", "methods_and_checks": [{"for": ["WCl₅"], "about": "Plane-wave PAW DFT on slabs in the DFT code, with no zero-point terms. A learned potential proposed the structures, r²SCAN+rVV10 converged them, and any other method is a single point on those. This sort of step missed our check against measurements. Against 4 measured apparent activation energies, of silanes with silica's OH and of water with Al–CH₃, with zero-point terms added, r²SCAN+rVV10 was off by 0.27 eV on average (31% of their mean size), and too low in 2. On the same structures the error was 0.26 eV (30%) in HSE06-D3(BJ), 0.28 eV (33%) in rev-vdW-DF2, 0.48 eV (56%) in RPBE. Of 5 differences over 0.3 eV between those cases, r²SCAN+rVV10 had the right sign in 3, and was off by 0.45 eV (55%) on average. One reference was measured in supercritical CO₂, and one is our slope through two measured rates. No barrier of a metal precursor, or on a nitride, was checked. As a rough test of energies, one molecule's ligand exchanges in r²SCAN+rVV10 released this share of a whole cycle's measured heat, which includes the film's condensation: 72% for Al₂O₃. RPBE has no dispersion term, so can put a state that dispersion binds, as it does a large adsorbed molecule, far too high. The methods' agreement is therefore also counted without it. A value “on a cluster” is a hybrid's on the slab, corrected to the named method on a cluster that is cut from it, and so isn't independent of that hybrid's."}, {"for": ["WCl₆"], "about": "Plane-wave PAW DFT on slabs in the DFT code, with no zero-point terms. A learned potential proposed the structures, r²SCAN+rVV10 converged them, and any other method is a single point on those. This sort of step missed our check against measurements. Against 4 measured apparent activation energies, of silanes with silica's OH and of water with Al–CH₃, with zero-point terms added, r²SCAN+rVV10 was off by 0.27 eV on average (31% of their mean size), and too low in 2. On the same structures the error was 0.26 eV (30%) in HSE06-D3(BJ), 0.28 eV (33%) in rev-vdW-DF2, 0.48 eV (56%) in RPBE. Of 5 differences over 0.3 eV between those cases, r²SCAN+rVV10 had the right sign in 3, and was off by 0.45 eV (55%) on average. One reference was measured in supercritical CO₂, and one is our slope through two measured rates. No barrier of a metal precursor, or on a nitride, was checked. As a rough test of energies, one molecule's ligand exchanges in r²SCAN+rVV10 released this share of a whole cycle's measured heat, which includes the film's condensation: 72% for Al₂O₃. RPBE has no dispersion term, so can put a state that dispersion binds, as it does a large adsorbed molecule, far too high. The methods' agreement is therefore also counted without it."}], "members": [{"member": "WCl₅", "note": "Its own record lists a doubt. Its first exchange was kept to paired silanols, and so may be at another site than that exchange's own record has. Its path starts with a bond already parted, so its barrier may be only a later part's. It lies at whichever site of one amorphous patch its own search chose, so a difference from another member can be that of their sites.", "r²SCAN+rVV10": 1.07, "HSE06-D3(BJ)": 0.97, "rev-vdW-DF2": 0.98, "RPBE": 0.58, "ωB97M-V on a cluster": 0.97}, {"member": "WCl₆", "note": "Its own record lists a doubt. Its step draws two distant sites together, and its energies may be far lower at a closer pair. Its first exchange was kept to paired silanols, and so may be at another site than that exchange's own record has. It lies at whichever site of one amorphous patch its own search chose, so a difference from another member can be that of their sites.", "r²SCAN+rVV10": 1.86, "HSE06-D3(BJ)": 1.94, "rev-vdW-DF2": 1.75, "RPBE": 1.98, "ωB97M-V": 1.89}], "agreement": {"margin": 0.03, "all methods but RPBE and ωB97M-V on a cluster": {"on_each_member's_sign": {"agree": 2, "disagree": 0}, "on_each_pair's_order": {"agree": 1, "disagree": 0}}, "all methods": {"on_each_member's_sign": {"agree": 2, "disagree": 0}, "on_each_pair's_order": {"agree": 1, "disagree": 0}}, "HSE06-D3(BJ) against r²SCAN+rVV10": {"on_each_member's_sign": {"agree": 2, "disagree": 0}, "on_each_pair's_order": {"agree": 1, "disagree": 0}, "mean_difference": -0.01, "mean_absolute_difference_as_percent_of_the_mean_size": 6.1, "mean_absolute_difference_in_changes_between_members_as_percent_of_their_mean_size": 22.8}, "rev-vdW-DF2 against r²SCAN+rVV10": {"on_each_member's_sign": {"agree": 2, "disagree": 0}, "on_each_pair's_order": {"agree": 1, "disagree": 0}, "mean_difference": -0.1, "mean_absolute_difference_as_percent_of_the_mean_size": 6.8, "mean_absolute_difference_in_changes_between_members_as_percent_of_their_mean_size": 2.5}, "RPBE against r²SCAN+rVV10": {"on_each_member's_sign": {"agree": 2, "disagree": 0}, "on_each_pair's_order": {"agree": 1, "disagree": 0}, "mean_difference": -0.185, "mean_absolute_difference_as_percent_of_the_mean_size": 20.8, "mean_absolute_difference_in_changes_between_members_as_percent_of_their_mean_size": 77.2}}}, {"quantity": "the reaction energy, in eV", "methods_and_checks": [{"for": ["WCl₅"], "about": "Plane-wave PAW DFT on slabs in the DFT code, with no zero-point terms. A learned potential proposed the structures, r²SCAN+rVV10 converged them, and any other method is a single point on those. This sort of step missed our check against measurements. Against 4 measured apparent activation energies, of silanes with silica's OH and of water with Al–CH₃, with zero-point terms added, r²SCAN+rVV10 was off by 0.27 eV on average (31% of their mean size), and too low in 2. On the same structures the error was 0.26 eV (30%) in HSE06-D3(BJ), 0.28 eV (33%) in rev-vdW-DF2, 0.48 eV (56%) in RPBE. Of 5 differences over 0.3 eV between those cases, r²SCAN+rVV10 had the right sign in 3, and was off by 0.45 eV (55%) on average. One reference was measured in supercritical CO₂, and one is our slope through two measured rates. No barrier of a metal precursor, or on a nitride, was checked. As a rough test of energies, one molecule's ligand exchanges in r²SCAN+rVV10 released this share of a whole cycle's measured heat, which includes the film's condensation: 72% for Al₂O₃. RPBE has no dispersion term, so can put a state that dispersion binds, as it does a large adsorbed molecule, far too high. The methods' agreement is therefore also counted without it. A value “on a cluster” is a hybrid's on the slab, corrected to the named method on a cluster that is cut from it, and so isn't independent of that hybrid's."}, {"for": ["WCl₆"], "about": "Plane-wave PAW DFT on slabs in the DFT code, with no zero-point terms. A learned potential proposed the structures, r²SCAN+rVV10 converged them, and any other method is a single point on those. This sort of step missed our check against measurements. Against 4 measured apparent activation energies, of silanes with silica's OH and of water with Al–CH₃, with zero-point terms added, r²SCAN+rVV10 was off by 0.27 eV on average (31% of their mean size), and too low in 2. On the same structures the error was 0.26 eV (30%) in HSE06-D3(BJ), 0.28 eV (33%) in rev-vdW-DF2, 0.48 eV (56%) in RPBE. Of 5 differences over 0.3 eV between those cases, r²SCAN+rVV10 had the right sign in 3, and was off by 0.45 eV (55%) on average. One reference was measured in supercritical CO₂, and one is our slope through two measured rates. No barrier of a metal precursor, or on a nitride, was checked. As a rough test of energies, one molecule's ligand exchanges in r²SCAN+rVV10 released this share of a whole cycle's measured heat, which includes the film's condensation: 72% for Al₂O₃. RPBE has no dispersion term, so can put a state that dispersion binds, as it does a large adsorbed molecule, far too high. The methods' agreement is therefore also counted without it."}], "members": [{"member": "WCl₅", "note": "Its own record lists a doubt. Its first exchange was kept to paired silanols, and so may be at another site than that exchange's own record has. Its path starts with a bond already parted, so its barrier may be only a later part's. It lies at whichever site of one amorphous patch its own search chose, so a difference from another member can be that of their sites.", "r²SCAN+rVV10": 0.93, "HSE06-D3(BJ)": 0.9, "rev-vdW-DF2": 0.82, "RPBE": 0.32}, {"member": "WCl₆", "note": "Its own record lists a doubt. Its step draws two distant sites together, and its energies may be far lower at a closer pair. Its first exchange was kept to paired silanols, and so may be at another site than that exchange's own record has. It lies at whichever site of one amorphous patch its own search chose, so a difference from another member can be that of their sites.", "r²SCAN+rVV10": 0.8, "HSE06-D3(BJ)": 0.83, "rev-vdW-DF2": 0.72, "RPBE": 0.46, "ωB97M-V": 0.69}], "agreement": {"margin": 0.03, "all methods but RPBE": {"on_each_member's_sign": {"agree": 2, "disagree": 0}, "on_each_pair's_order": {"agree": 1, "disagree": 0}}, "all methods": {"on_each_member's_sign": {"agree": 2, "disagree": 0}, "on_each_pair's_order": {"agree": 0, "disagree": 1}}, "HSE06-D3(BJ) against r²SCAN+rVV10": {"on_each_member's_sign": {"agree": 2, "disagree": 0}, "on_each_pair's_order": {"agree": 1, "disagree": 0}, "mean_difference": 0.0, "mean_absolute_difference_as_percent_of_the_mean_size": 3.5, "mean_absolute_difference_in_changes_between_members_as_percent_of_their_mean_size": 46.2}, "rev-vdW-DF2 against r²SCAN+rVV10": {"on_each_member's_sign": {"agree": 2, "disagree": 0}, "on_each_pair's_order": {"agree": 1, "disagree": 0}, "mean_difference": -0.095, "mean_absolute_difference_as_percent_of_the_mean_size": 11.0, "mean_absolute_difference_in_changes_between_members_as_percent_of_their_mean_size": 23.1}, "RPBE against r²SCAN+rVV10": {"on_each_member's_sign": {"agree": 2, "disagree": 0}, "on_each_pair's_order": {"agree": 0, "disagree": 1}, "mean_difference": -0.475, "mean_absolute_difference_as_percent_of_the_mean_size": 54.9, "mean_absolute_difference_in_changes_between_members_as_percent_of_their_mean_size": 207.7}}}]}